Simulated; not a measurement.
{"formula": "YPt2Ag", "space_group": "I4/mmm", "property": "relaxed structure and formation energy", "method": {"name": "r²SCAN", "program": "our DFT code", "known_error": "On alloys and other crystals with few anions or none in our tests, it missed measured formation enthalpies by 0.05 eV per atom and volumes by 1.5% on average. Its competing phases and elements may have used any of our builds. Put on one zero, their energies agreed within 0.13 meV per atom in nine of ten, but about one magnetic run in fifty ended in another state."}, "notes": ["A learned potential took the relaxation's first steps, and DFT finished it. No distortion of lower symmetry was looked for, except any that an order of spins or orbitals brings, so the crystal may be unstable against one.", "The values with spin–orbit coupling rest on a further run, with no atom moved. All the others leave it out. In our tests on six compounds, our DFT code and VASP differed by 0.01 eV per atom on average in the coupling's effect on the formation energy.", "The hull is built from a list of measured and predicted phases of these elements, in the same method. Most of those were relaxed by a learned potential and then loosely by DFT, which in a few left the potential's cell as it was.", "In our tests the cohesive energies of 22 transition metals missed by 0.4 eV per atom on average, and a compound carries its elements' errors in proportion.", "The states at the Fermi level are averaged over about 0.1 eV.", "The formation energy is relative to hcp Y (ferromagnetic in r²SCAN, unlike the real metal; the moments lower that metal by about 40 meV per Y atom), fcc Pt and fcc Ag.", "Our list of phases has no other structure of this formula, so none was compared."], "values": {"formation_energy_eV_per_atom": -0.816, "energy_above_hull_meV_per_atom": 96, "cohesive_energy_eV_per_atom": 5.4, "band_gap_eV": 0.0, "states_at_fermi_level_per_eV_per_atom": 0.28, "unenhanced_sommerfeld_coefficient_mJ_per_K2_per_mol_of_atoms": 0.67, "density_g_per_cm3": 13.45, "volume_Å3_per_atom": 18.12, "magnetic_order": "none", "formation_energy_with_spin_orbit_eV_per_atom": -0.778, "band_gap_with_spin_orbit_eV": 0.0, "states_at_fermi_level_with_spin_orbit_per_eV_per_atom": 0.3, "dimensions_of_bonding": 3, "is_polar": false, "nearest_neighbours_Å": {"Pt–Ag": 2.92, "Y–Pt": 2.92}, "neighbours": {"Y": "8 Pt at 2.92 Å and 4 Ag at 3.00 Å [cuboctahedron]", "Pt": "4 Y at 2.92 Å, 4 Ag at 2.92 Å and 4 Pt at 3.00 Å [cuboctahedron]", "Ag": "8 Pt at 2.92 Å and 4 Y at 3.00 Å [cuboctahedron]"}, "lowest_mixture_of_other_formulas": [{"formula": "YPt2", "space_group": "Cmcm", "share_of_atoms": 0.75, "formation_energy_eV_per_atom": -1.216, "structure_is_from": "our own calculations"}, {"formula": "Ag", "share_of_atoms": 0.25}], "energy_above_that_mixture_meV_per_atom": 96}, "structure": {"cell": {"a": 4.249, "c": 8.028}, "sites": [["Y", "2a", 0, 0, 0], ["Pt", "4d", 0, 0.5, 0.25], ["Ag", "2b", 0, 0, 0.5]], "relaxed_in": "r²SCAN", "before_relaxation": {"source": "a calculated one from the Alexandria database", "space_group": "I4/mmm", "cell": {"a": 4.263, "c": 8.156}, "sites": [["Y", "2a", 0, 0, 0], ["Pt", "4d", 0, 0.5, 0.25], ["Ag", "2b", 0, 0, 0.5]]}}, "notes_on_the_results": {"notes": ["The YPt₂ in the mixture lies 45 meV per atom below a measured form, which is in space group Fd-3m (COD 2310882).", "No lower state came from starting with parallel spins."]}, "run_times": {"relaxation_and_ground_state": ["The learned potential PET-MAD, first guess at the structure, which DFT may not use (4 atoms): 15 s on 4 vCPUs (Intel Xeon).", "Our DFT code, r²SCAN single point, 4 runs (4 atoms): from 7 s (128 k-points, spin-polarised) to 12 s (432 k-points, spin-polarised, light settings) on 4 vCPUs (Intel Xeon), summing to 34 s.", "Our DFT code, r²SCAN relaxation (4 atoms, 600 k-points, 5 steps): 11 s on 4 vCPUs (Intel Xeon).", "Our DFT code, r²SCAN relaxation (4 atoms, 3,456 k-points, 5 steps): 14 s on 16 vCPUs (Intel Xeon).", "Our DFT code, r²SCAN single point with band energies (4 atoms, 600 k-points, bands at 278 k-points): 14 s on 4 vCPUs (Intel Xeon).", "Our DFT code, r²SCAN single point with density of states (4 atoms, 2,025 k-points): 15 s on 4 vCPUs (Intel Xeon).", "Our DFT code, r²SCAN+SOC single point with density of states (4 atoms, 2,025 k-points): 21 s on 16 vCPUs (Intel Xeon).", "Together these used 15 vCPU-minutes."]}}